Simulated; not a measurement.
{"formula": "C10H6ClNO", "space_group": "P2_1/c", "property": "orbital make-up of the electronic states", "method": {"name": "r²SCAN+rVV10, with Löwdin's projections of the states", "program": "our DFT code", "known_error": "In our tests on 61 crystals, our DFT code and VASP agreed within 0.05 eV on a centre and 1 point on a share nine times in ten, but another choice of orbitals often changes a share by 10 to 60% of itself, and typically moves a centre by 0.1 eV, or by 0.3 for an early metal's d and 0.7 for a metal's p."}, "notes": ["Our DFT code projects the states on free atoms' orbitals, made orthogonal by Löwdin's method, and our own script averages over energy, so counts and shares are approximate.", "A shell's centre is the mean energy of the middle 80% of its filled states, over all its element's atoms, and its marks are the means around their 10% and 90% points. Its count includes its share of the bonds, so a formally empty shell has one too.", "Energies are from the valence-band top, and states are counted down to −12 eV. A shell may have gaps between its marks, so its centre is a mean and needn't be a level. Weight in a distant band can pull a mark far out, and the centre too.", "The shares of the highest filled and the lowest empty state are means over any states that are degenerate with them. Those within 0.3 eV can differ, since a flatter band nearby can outweigh that state.", "The rest of the states lies in shells that aren't named, such as most elements' outer s, or in no orbital, as between the atoms.", "The remaining notes are on the crystal's structure and ground state.", "In a crystal of molecules, the gap in r²SCAN+rVV10 was typically 35 to 45% narrower than by G₀W₀ in our tests."], "caution": "Some of these results are doubtful; see the notes after them.", "values": {"filled_shells": {"C 2p": {"electrons_per_atom": 2.7, "centre_eV": -4.85, "lower_mark_eV": -9.6, "upper_mark_eV": -0.8}, "H 1s": {"electrons_per_atom": 0.7, "centre_eV": -5.67, "lower_mark_eV": -10.1, "upper_mark_eV": -2.3}, "O 2p": {"electrons_per_atom": 4.6, "centre_eV": -3.53, "lower_mark_eV": -6.7, "upper_mark_eV": -0.5}, "N 2p": {"electrons_per_atom": 3.5, "centre_eV": -3.49, "lower_mark_eV": -9.3, "upper_mark_eV": -0.5}, "Cl 3p": {"electrons_per_atom": 5.1, "centre_eV": -3.16, "lower_mark_eV": -6.5, "upper_mark_eV": -1.6}}, "shares_within_0.3_eV_of_the_valence_band_top_percent": {"C 2p": 82, "N 2p": 10, "O 2p": 4, "Cl 3p": 3, "the rest": 1}, "shares_within_0.3_eV_of_the_conduction_band_bottom_percent": {"C 2p": 78, "O 2p": 15, "N 2p": 3, "Cl 3p": 1, "the rest": 3}, "shares_of_the_highest_filled_state_percent": {"C 2p": 80, "N 2p": 10, "O 2p": 7, "Cl 3p": 1, "H 1s": 1, "the rest": 1}, "shares_of_the_lowest_empty_state_percent": {"C 2p": 75, "O 2p": 14, "N 2p": 6, "Cl 3p": 1, "the rest": 4}}, "structure": {"cell": {"a": 11.698, "b": 3.741, "c": 19.369, "beta": 115.18}, "sites": [["C", "4e", 0.1168, 0.1441, 0.3549], ["C", "4e", 0.1475, 0.1251, 0.4893], ["C", "4e", 0.1646, 0.0776, 0.3026], ["C", "4e", 0.184, 0.1356, 0.6245], ["C", "4e", 0.1869, 0.0454, 0.432], ["C", "4e", 0.2206, 0.4743, 0.064], ["C", "4e", 0.2828, 0.5916, 0.8254], ["C", "4e", 0.3055, 0.632, 0.9542], ["C", "4e", 0.3331, 0.6662, 0.0778], ["C", "4e", 0.3523, 0.6983, 0.8996], ["H", "4e", 0.0272, 0.2792, 0.3391], ["H", "4e", 0.0607, 0.2267, 0.9755], ["H", "4e", 0.1123, 0.1585, 0.2436], ["H", "4e", 0.2405, 0.0252, 0.6819], ["H", "4e", 0.3198, 0.6393, 0.7835], ["H", "4e", 0.4419, 0.6637, 0.4176], ["O", "4e", 0.0976, 0.1572, 0.1138], ["N", "4e", 0.3749, 0.7405, 0.0276], ["Cl", "4e", 0.4265, 0.8216, 0.1705]], "relaxed_in": "r²SCAN+rVV10", "starting_structure": "a measured one from the Crystallography Open Database"}, "ground_state": {"method": "r²SCAN+rVV10", "program": "our DFT code", "energy_above_hull_meV_per_atom": 314, "magnetic_order": "none"}, "notes_on_the_results": {"notes": ["What a shell has below the lowest energy that is counted, as in the 2s bands of N, O and F, is left out, so its count can be short. That limit may run through a band here, so the marks and centres of H 1s may depend on it.", "The remaining notes are on the crystal's structure and ground state.", "Its volume ends 7% smaller than in the measured structure from which it began. The calculation leaves out thermal and zero-point expansion."]}, "run_times": {"this_property": ["Our DFT code, r²SCAN+rVV10 single point with density of states (76 atoms, 63 k-points, 300-point k-mesh for the density of states): 3.8 min on 16 vCPUs (Intel Xeon)."]}}